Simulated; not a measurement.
{"formula": "LaPdGa", "space_group": "P-62m", "property": "Bader charges", "method": {"name": "r²SCAN, with Bader's analysis of the density", "program": "our DFT code", "known_error": "In our tests on over 100 crystals, our DFT code's and VASP's mean charges of an element differed by 0.01 e in the median, and by about 0.3 e at most, in perchlorates, where our DFT code's match a calculation with all the electrons."}, "notes": ["Sites are numbered by element in the order of the structure's list, and are given only where an element's atoms differ by 0.05 e or more.", "A Bader charge is not an oxidation state: in a salt it's usually smaller, and in an alloy it also counts how the atoms share the space.", "Our own script averages the atoms' charges, and gives any maximum of the density on a bond between two like atoms of a non-metal or metalloid to those atoms.", "Electrons between the atoms, as in an electride, count as an atom's unless the density has a maximum there."], "caution": "The crystal's structure or ground state is in some doubt; see the notes after the results.", "values": {"mean_charges_e": {"La": 1.41, "Pd": -1.17, "Ga": -0.24}, "charges_of_unlike_sites_e": {"Pd1": -1.08, "Pd2": -1.21}, "mean_basin_volumes_Å3": {"La": 21.9, "Pd": 23.4, "Ga": 19.7}}, "structure": {"cell": {"a": 7.294, "c": 4.237}, "sites": [["La", "3f", 0.4188, 0, 0], ["Pd", "1a", 0, 0, 0], ["Pd", "2d", "1/3", "2/3", 0.5], ["Ga", "3g", 0.7729, 0, 0.5]], "relaxed_in": "r²SCAN", "starting_structure": "a calculated one from the Alexandria database"}, "ground_state": {"method": "r²SCAN", "program": "our DFT code", "energy_above_hull_meV_per_atom": 16, "magnetic_order": "none"}, "notes_on_the_results": {"notes": ["The remaining notes are on the crystal's structure and ground state.", "The crystal lies 16 meV per atom above another structure of this formula, one built by analogy with a form of PrPdGa, in space group Pnma."]}, "run_times": {"this_property": ["Our DFT code, r²SCAN single point with Bader charges (9 atoms, 588 k-points): 83 s on 4 vCPUs (Intel Xeon)."]}}